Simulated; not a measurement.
{"formula": "Cu2Ti5S10", "space_group": "P-1", "property": "Bader charges", "method": {"name": "r²SCAN, with Bader's analysis of the density", "program": "our DFT code", "known_error": "In our tests on over 100 crystals, our DFT code's and VASP's mean charges of an element differed by 0.01 e in the median, and by about 0.3 e at most, in perchlorates, where our DFT code's match a calculation with all the electrons."}, "notes": ["A Bader charge is not an oxidation state: in a salt it's usually smaller, and in an alloy it also counts how the atoms share the space.", "Our own script averages the atoms' charges, and gives any maximum of the density on a bond between two like atoms of a non-metal or metalloid to those atoms.", "Electrons between the atoms, as in an electride, count as an atom's unless the density has a maximum there."], "values": {"mean_charges_e": {"Cu": 0.67, "Ti": 1.78, "S": -1.03}, "mean_basin_volumes_Å3": {"Cu": 11.0, "Ti": 8.9, "S": 22.9}}, "structure": {"cell": {"a": 5.901, "b": 6.774, "c": 8.305, "alpha": 107.12, "beta": 110.33, "gamma": 90.51}, "sites": [["Cu", "2i", 0.1113, 0.7144, 0.2165], ["Ti", "1a", 0, 0, 0], ["Ti", "2i", 0.2007, 0.3977, 0.4039], ["Ti", "2i", 0.3973, 0.7995, 0.8015], ["S", "2i", 0.0199, 0.9474, 0.7009], ["S", "2i", 0.18, 0.4521, 0.699], ["S", "2i", 0.2207, 0.3499, 0.1021], ["S", "2i", 0.3818, 0.8544, 0.0996], ["S", "2i", 0.4203, 0.7481, 0.5049]], "relaxed_in": "r²SCAN", "starting_structure": "a calculated one from the Materials Project"}, "ground_state": {"method": "r²SCAN", "program": "our DFT code", "energy_above_hull_meV_per_atom": 45, "magnetic_order": "none"}, "run_times": {"this_property": ["Our DFT code, r²SCAN single point with Bader charges (17 atoms, 330 k-points): 32 s on 16 vCPUs (AMD EPYC)."]}}